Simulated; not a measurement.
{"formula": "CsGaBr4", "space_group": "Pnma", "property": "Bader charges", "method": {"name": "r²SCAN+rVV10, with Bader's analysis of the density", "program": "our DFT code", "known_error": "In our tests on over 100 crystals, our DFT code's and VASP's mean charges of an element differed by 0.01 e in the median, and by about 0.3 e at most, in perchlorates, where our DFT code's match a calculation with all the electrons."}, "notes": ["A Bader charge is not an oxidation state: in a salt it's usually smaller, and in an alloy it also counts how the atoms share the space.", "Our own script averages the atoms' charges, and gives any maximum of the density on a bond between two like atoms of a non-metal or metalloid to those atoms.", "The remaining notes are on the crystal's structure and ground state.", "The gap of a halide in r²SCAN+rVV10 is typically 25 to 35% too narrow, by our tests."], "values": {"mean_charges_e": {"Cs": 0.88, "Ga": 1.41, "Br": -0.57}, "mean_basin_volumes_Å3": {"Cs": 40.3, "Ga": 12.5, "Br": 41.6}}, "structure": {"cell": {"a": 12.1, "b": 7.414, "c": 9.825}, "sites": [["Cs", "4c", 0.1807, 0.25, 0.1742], ["Ga", "4c", 0.0731, 0.25, 0.6922], ["Br", "4c", 0.2302, 0.25, 0.5551], ["Br", "4c", 0.4088, 0.25, 0.9302], ["Br", "8d", 0.0824, -0.0018, 0.8352]], "relaxed_in": "r²SCAN+rVV10", "starting_structure": "a calculated one from the Materials Project"}, "ground_state": {"method": "r²SCAN+rVV10", "program": "our DFT code", "energy_above_hull_meV_per_atom": 10, "magnetic_order": "none"}, "notes_on_the_results": {"notes": ["The remaining notes are on the crystal's structure and ground state.", "The crystal lies 10 meV per atom above another structure of this formula, one built by analogy with a form of CsFeI₄, in space group P2_1/c."]}, "run_times": {"this_property": ["Our DFT code, r²SCAN+rVV10 single point with Bader charges (24 atoms, 54 k-points): 27 s on 16 vCPUs (AMD EPYC)."]}}